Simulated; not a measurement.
{"formula": "Cu3ZnF7", "space_group": "R3m", "property": "magnetocrystalline anisotropy and orbital moments", "method": {"name": "r²SCAN with spin–orbit coupling, by second variation with a local stand-in for r²SCAN's exchange–correlation kernel in the spins' response", "program": "dft", "known_error": "On 20 ferromagnetic metals in our tests, given their measured structures and orders, it had the measured easy direction for 15 and the anisotropy constant within a factor of two for 10, but another order can reverse its sign."}, "notes": ["These values belong to the calculated collinear order, which may well not be the real one, and another order would have others.", "The finest k-mesh has 2,744 points, with 93 empty bands and a smearing of 0.1 eV.", "An element's sites are numbered as they come in the structure.", "The remaining notes are on the crystal's structure and ground state.", "r²SCAN+U can choose the wrong magnetic order, or give one to a crystal that really has none."], "caution": "The crystal's structure or ground state is in some doubt; see the notes after the results.", "structure": {"cell": {"a": 8.625, "c": 7.128}, "sites": [["Cu", "9b", 0.124, 0.876, 0], ["Zn", "3a", 0, 0, 0.5758], ["F", "3a", 0, 0, 0.8598], ["F", "9b", 0.2105, 0.7895, 0.1972], ["F", "9b", 0.2025, 0.7975, 0.7752]], "relaxed_in": "r²SCAN+U (U = 3 eV on Cu)", "starting_structure": "a calculated one from the Alexandria database"}, "values": {"anisotropy_constant_MJ_per_m3": null}, "ground_state": {"method": "r²SCAN+U", "program": "dft", "energy_above_hull_meV_per_atom": 172, "magnetic_order": "ferromagnetic", "kind_of_order_is_decided_in_this_method": false}, "notes_on_the_results": {"notes": ["None of the figures below is given as a value, since it is an oxide or a halide that comes out as a metal, which is often false and then spoils the anisotropy.", "Spin–orbit coupling is added to the collinear state by second variation. In r²SCAN the spin moments within atomic spheres are Cu 0.55, F1 0.07, F2 0.04, F3 0.04 μB. This calculation leaves out the U, so its moments and gap differ from the ground state's. The net spin moment gives μ₀M = 0.15 T.", "The easy axis comes out as c. Spins at right angles to it, along a, cost 0.181 meV per magnetic atom more, so K = 0.57 MJ/m³, to within about 0.02 from the k-points and their smearing.", "Orbital moments within atomic spheres, in second variation, with the spins along c and then along a, and positive where parallel to the atom's spin: Cu 0.049 and 0.064 μB.", "The remaining notes are on the crystal's structure and ground state.", "The lowest calculated mixture of competing phases rests on the fitted energy of Cu, with which that metal's compounds are usually off by 0.1 eV for each of its atoms, and seldom by over 0.3. Alloys and other metal-rich compounds of Cu are left out in r²SCAN+U, and one of them might lower the mixture.", "The magnetic order is undecided, since the lowest states are too close to rank with confidence.", "The ground state's Fermi level lies about 0.3 eV above a gap of about 1.5 eV, with 1 electron between them for every 11 atoms.", "The crystal comes out as a metal with its U, which suits insulators: a U favours moments, and an order of charges or orbitals that would open a gap can be missed."]}, "run_times": {"this_property": ["r²SCAN single point with force-theorem magnetic anisotropy, 2 runs (11 atoms, 7×7×7 k-mesh, spin-polarised): 50 s and 2.3 min (14×14×14 k-mesh for the non-self-consistent bands) on 16 vCPUs (AMD EPYC).", "pymatgen, Ewald sums of magnetic dipoles: 1 s on 4 vCPUs (Intel Xeon).", "Together these used 50 vCPU-minutes."]}}